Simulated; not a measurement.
{"formula": "ScTaAl2", "space_group": "Pmmm", "property": "a calculation that gave no result", "of": {"calculation": "magnetocrystalline anisotropy", "settings": {"functional": "r2SCAN", "self-consistent": false}}, "method": {"name": "magnetocrystalline anisotropy, for the crystal as relaxed in r²SCAN", "program": "dft"}, "notes": ["The remaining notes are on the crystal's structure and ground state.", "r²SCAN can give a metal moments that are too large, or that the real one lacks, and can choose the wrong order."], "caution": "The crystal's structure or ground state is in some doubt; see the notes after the results.", "structure": {"cell": {"a": 2.917, "b": 4.086, "c": 5.949}, "sites": [["Sc", "1a", 0, 0, 0], ["Ta", "1c", 0, 0, 0.5], ["Al", "2t", 0.5, 0.5, 0.2704]], "relaxed_in": "r²SCAN", "starting_structure": "a calculated one from the Alexandria database"}, "ground_state": {"method": "r²SCAN", "program": "dft", "energy_above_hull_meV_per_atom": 96, "magnetic_order": "antiferromagnetic", "kind_of_order_is_decided_in_this_method": false}, "notes_on_the_results": {"notes": ["The anisotropy is not settled, since the spins' response to spin–orbit coupling could not be solved.", "The remaining notes are on the crystal's structure and ground state.", "The magnetic order is undecided, since the lowest states are too close to rank with confidence."]}, "run_times": {"this_calculation": ["r²SCAN single point with force-theorem magnetic anisotropy, stopped by an error (8 atoms, 280 k-points, spin-polarised): 18 s on 16 vCPUs (AMD EPYC)."]}}